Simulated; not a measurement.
{"formula": "CrS2", "space_group": "R3m", "property": "magnetic ground state among collinear orders", "method": {"name": "r²SCAN+rVV10", "program": "dft", "known_error": "On insulators without a U in our tests, it told rightly whether a magnet has a net moment or is an antiferromagnet in 124 of 135, missed measured ordered moments by 0.4 μB on average, and gave an order to 9 of 22 that really have none. Its competing phases and elements may have used one too. Put on one zero, their energies agreed within 0.13 meV per atom in nine of ten, but about one magnetic run in fifty ended in another state."}, "notes": ["The moments are spins alone, and a site's is that within a sphere whose radius is about 0.4 of its atom's shortest bond.", "A label such as S1 counts that element's sites, in the structure's order.", "Without a U, the gap in r²SCAN+rVV10 of a compound with moments on an open d shell can be several times too narrow."], "caution": "Some of these results are doubtful; see the notes after them.", "structure": {"cell": {"a": 3.111, "c": 18.145}, "sites": [["Cr", "3a", 0, 0, 0], ["S", "3a", 0, 0, 0.2533], ["S", "3a", 0, 0, 0.4134]], "relaxed_in": "r²SCAN+rVV10", "starting_structure": "a calculated one from the Alexandria database"}, "values": {"magnetic_order": "antiferromagnetic", "kind_of_order_is_decided_in_this_method": true, "net_moment_μB_per_formula_unit": 0.0, "site_moments_μB": {"Cr": [1.53, -1.53], "S1": [0.05, -0.05], "S2": [0.05, -0.05]}, "list_of_orders": [{"order": "the ground state's order (spins opposed in 2/3 of the Cr–Cr pairs at 3.11 Å, 1/3 at 5.39 Å and 2/3 at 6.31 Å)", "energy_meV_per_magnetic_atom": -334}, {"order": "spins opposed in 2/3 of the Cr–Cr pairs at 3.11 Å, 2/3 at 5.39 Å and 2/3 at 6.31 Å", "energy_meV_per_magnetic_atom": -300}, {"order": "spins opposed in 2/3 of the Cr–Cr pairs at 3.11 Å, 2/3 at 5.39 Å and 1/3 at 6.31 Å", "energy_meV_per_magnetic_atom": -299}, {"order": "parallel spins (2.1 μB on Cr)", "energy_meV_per_magnetic_atom": 0}]}, "ground_state": {"method": "r²SCAN+rVV10", "program": "dft", "energy_above_hull_meV_per_atom": 177}, "notes_on_the_results": {"notes": ["By their coarse meshes of k-points, the list's energies can be several meV off.", "Another structure of this formula, one from the Materials Project in space group P-3m1, lies 56 meV per atom below the crystal.", "Spins are opposed in 2/3 of the Cr–Cr pairs at 3.11 Å.", "This is the lowest state found from 19 collinear starts. The list's distances and energies, per Cr, are from rougher runs with fewer k-points, on one structure close to the final one. With the two compared states relaxed and with the full k-points, this state lies 97 meV per Cr below the state without moments. The list leaves out further states, from +12.3 up. In the list, the state at 0 is a metal.", "By our own fit to the orders' energies, the Cr–Cr pairs at 3.11 Å favour opposed spins, yet this order has 1/3 of them parallel. So a non-collinear order, which this search leaves out, is likely to be lower.", "In its magnetic order, a distortion strains the crystal by up to 0.4%, which is averaged out in the structure that is given."]}}